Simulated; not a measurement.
{"material": "AlN with B on 4.17% of the cation sites, as a (0001) film at -1% biaxial strain", "series": ["AlN with 2 B on cation sites, in a cell of 48 formula units, as a film: the strain changes", "AlN with n B on cation sites, in a cell of 48 formula units, as a film at -1% strain: the number n changes"], "method": "Plane-wave PAW DFT in our DFT code, with static nuclei, in a neutral periodic cell of 48 formula units, Al46B2N48. Structures were searched with the learned potential PET-MAD, which also proposed the steps, and relaxed on r²SCAN+rVV10's forces at the k-point (¼, ¼, ¼). Values in r²SCAN, PBEsol and LDA are each relaxed again in that functional, on its own lattice, and HSE06's are single points on the r²SCAN+rVV10 structures. Energies, gaps and charges are taken on four k-points that include Γ, after a search for lower electronic states, which also tries spin in the main method, and in the others if the gap is narrow. A gap is between the last filled and the first empty level there, a defect's included. The smooth cutoff is centred at 570 eV, or 510 eV in HSE06. The film is a bulk cell with no surfaces, whose plane is held at this strain from the same composition's stress-free wurtzite phase (positive is tensile). Its height is free. The cations are in one fixed quasi-random arrangement. Coordinations are Hoppe's effective ones, with their weighted bond lengths. The dopants' and vacancies' sites aren't searched again in the reversed state, so it can differ in energy. Uniform reversal is a climbing elastic band on which the columns of atoms along c are held in step. The atoms are otherwise free. A barrier is its top over the starting state. That top wasn't tested for a second unstable direction, so a lower way may lie beside it. The polarisation is half the charge that a reversal moves along c, by Berry phases. Those phases, and the images' and the reversed state's energies, are at (¼, ¼, ¼). The steepest slope is the field along c at which the band's own path would run downhill throughout. Nothing is relaxed in a field, so it only estimates the intrinsic coercive field. Real films switch by nuclei and moving walls, at lower fields. The free path holds no atoms, and its barrier depends on the cell's size. It was searched with PET-MAD, on which its way between the saddles rests. The other methods have only the saddle that is highest in the main one.", "known_errors": ["The checks against measurements give mean differences, for r²SCAN+rVV10 unless another method is named. Our marks were set beforehand. A value's is in brackets, and changes between compositions or stresses have to be within 50% of their size, with 80% going the right way.", "The polarisation, against the remanent one of AlScN, AlBN, AlYN, AlGdN, GaScN and ZnMgO films: 7% off on 15 values (mark 10%); the changes are 37% off; 6 of 6 go the right way. This met our marks.", "The steepest slope of a uniform reversal's energy against its polarisation, in stress-free cells, against alloy films' coercive fields: 4.0 times as large on 9 values (mark 50%). This missed our marks. In clamped AlScN it's 6 times. Films switch by nuclei and moving walls.", "That slope's relative changes, against those of coercive fields: the changes are 39% off; 12 of 14 go the right way. This met our marks.", "Barriers have no measured values. Other dopants weren't checked, nor the effects of vacancies.", "VASP's r²SCAN+rVV10 differs by 1% on 6 barriers (of 228 meV per formula unit on average).", "In undoped crystals, on 24 barriers (of 409 meV per formula unit on average), the differences from the RPA are 3% for r²SCAN+rVV10, 4% for r²SCAN, 8% for PBEsol, 4% for LDA and 2% for HSE06.", "The free path is searched twice, the second time harder, and the lower sound one is kept. ", "Our DFT code warns that the Berry phases' mesh is coarse, but 2×2×4 k-points changed 7 polarisations by 0.2% at most.", "Another quasi-random arrangement of the dopants changed 12 uniform barriers by 4% on average, and 19 meV per formula unit at most."], "starting_state": {"r²SCAN+rVV10": {"a_A": 3.052, "c_A": 4.967, "c_over_a": 1.628, "mean_u": 0.3788, "least_and_most_buckling_of_a_column_A": [0.58, 0.72], "volume_per_cation_site_A3": 20.03, "by_element": {"Al": {"coordination": 4.0, "bond_A": 1.876, "bader_charge_e": 2.5}, "B": {"coordination": 4.0, "bond_A": 1.657, "bader_charge_e": 2.2}, "N": {"coordination": 3.9, "bond_A": 1.86, "bader_charge_e": -2.49}}, "mean_stress_in_the_plane_GPa": -5.2}, "gap_eV": {"r²SCAN+rVV10": 5.12, "HSE06": 5.87}}, "uniform_reversal": {"by the layered hexagonal structure": {"motion": "Each buckled layer flattens, and buckles the other way.", "barrier_meV_per_formula_unit": {"r²SCAN+rVV10": 498.8, "r²SCAN": 499.2, "PBEsol": 465.2, "LDA": 479.1, "HSE06": 493.5}, "polarisation_uC_per_cm2": {"r²SCAN+rVV10": 141.9, "r²SCAN": 141.6, "PBEsol": 140.9, "LDA": 143.2}, "steepest_slope_as_a_field_there_and_back_MV_per_cm": {"r²SCAN+rVV10": [42.0, 42.0], "r²SCAN": [41.9, 41.9], "PBEsol": [39.2, 39.2], "LDA": [40.9, 41.0]}, "reversed_state's_energy_meV_per_formula_unit": {"r²SCAN+rVV10": 0.0, "r²SCAN": 0.0, "PBEsol": 0.0, "LDA": 0.0}, "r²SCAN+rVV10": {"anions'_mean_travel_against_the_cations_A": 1.204, "effective_charge_of_an_anion_over_that_travel_e": -2.95, "images": {"charge_switched_uC_per_cm2": [0.0, 7.2, 18.6, 37.0, 64.1, 100.5, 141.9, 183.5, 220.0, 247.1, 265.3, 276.6, 283.8], "energy_meV_per_formula_unit": [0.0, 20.7, 75.5, 170.7, 306.1, 442.5, 499.2, 441.7, 304.7, 168.8, 74.8, 20.5, 0.0], "largest_force_left_eV_per_A": 0.02}}, "top": {"r²SCAN+rVV10": {"a_A": 3.052, "c_A": 4.556, "c_over_a": 1.493, "mean_u": 0.5, "least_and_most_buckling_of_a_column_A": [0.0, 0.0], "volume_per_cation_site_A3": 18.37, "by_element": {"Al": {"coordination": 3.3, "bond_A": 1.795, "bader_charge_e": 2.52}, "B": {"coordination": 3.0, "bond_A": 1.479, "bader_charge_e": 2.32}, "N": {"coordination": 3.2, "bond_A": 1.763, "bader_charge_e": -2.52}}, "mean_stress_in_the_plane_GPa": -38.0}, "gap_eV": {"r²SCAN+rVV10": 4.23, "HSE06": 4.93}}}}, "lowest_free_path_found": {"search": "PET-MAD relaxed 10 paths, towards 1 reversed state. The one that was kept, by its r²SCAN+rVV10 top, began as the route by the layered hexagonal structure, taken by single columns. It has 22 high summits in PET-MAD, of which r²SCAN+rVV10 refined 1.", "barrier_meV_per_formula_unit": {"r²SCAN+rVV10": 91.5, "r²SCAN": 87.6, "PBEsol": 89.3, "LDA": 93.0, "HSE06": 88.2}, "r²SCAN+rVV10": {"barrier_eV_per_cell": 4.39, "barrier_over_the_lowest_uniform_one": 0.18, "columns_at_the_top": {"under a fifth of the way": 10, "on their way": 1, "over four fifths of the way": 13}}, "top": {"r²SCAN+rVV10": {"a_A": 3.052, "c_A": 5.052, "c_over_a": 1.656, "mean_u": 0.5156, "least_and_most_buckling_of_a_column_A": [-0.75, 0.75], "volume_per_cation_site_A3": 20.37, "by_element": {"Al": {"coordination": 3.9, "bond_A": 1.869, "bader_charge_e": 2.5}, "B": {"coordination": 4.0, "bond_A": 1.641, "bader_charge_e": 2.23}, "N": {"coordination": 3.8, "bond_A": 1.851, "bader_charge_e": -2.49}}, "mean_stress_in_the_plane_GPa": -6.6}, "gap_eV": {"r²SCAN+rVV10": 4.63, "HSE06": 5.35}}}, "changes": {"from": "AlN with B on 4.17% of the cation sites, as a (0001) film at 0% biaxial strain", "the barrier to uniform reversal by the layered hexagonal structure, in meV per formula unit": {"r²SCAN+rVV10": 72.5, "r²SCAN": 70.4, "PBEsol": 71.4, "LDA": 75.2, "HSE06": 71.4, "methods_agree_on_the_sign": "yes"}, "the barrier on the lowest free path found, in meV per formula unit": {"r²SCAN+rVV10": 3.8, "r²SCAN": 3.5, "PBEsol": 4.0, "LDA": 4.3, "HSE06": 3.6, "methods_agree_on_the_sign": "yes"}, "the polarisation that reverses by the layered hexagonal structure, in μC/cm²": {"r²SCAN+rVV10": 4.8, "r²SCAN": 4.8, "PBEsol": 5.0, "LDA": 5.0, "methods_agree_on_the_sign": "yes"}}, "r²SCAN+rVV10_structure_at_the_top_by_the_layered_hexagonal_structure": {"cell_A": [[9.155, 0.0, 0.0], [0.0, 10.571, 0.0], [0.0, 0.0, 9.112]], "fractional_positions": {"Al": "0.9962 0.9997 0.9735; 0.1643 0.2499 0.9741; 0.9964 0.1650 0.2289; 0.1674 0.4127 0.2247; 0.0076 0.9975 0.4659; 0.1734 0.2397 0.4656; 0.9999 0.1664 0.7102; 0.1672 0.4153 0.7147; 0.0001 0.5003 0.9792; 0.1662 0.7482 0.9800; 0.9923 0.6691 0.2236; 0.1699 0.9194 0.2071; 0.0037 0.5017 0.4605; 0.1724 0.7593 0.4593; 0.0037 0.6669 0.7159; 0.1687 0.9178 0.7328; 0.3346 0.9987 0.9714; 0.5027 0.2524 0.9743; 0.3371 0.1613 0.2059; 0.5065 0.4240 0.2243; 0.4935 0.2426 0.4652; 0.3330 0.1643 0.7348; 0.4974 0.4142 0.7151; 0.3333 0.5000 0.9798; 0.5026 0.7461 0.9547; 0.3434 0.6685 0.2251; 0.5036 0.9082 0.2040; 0.3336 0.4995 0.4604; 0.4964 0.7584 0.4854; 0.3301 0.6659 0.7149; 0.4973 0.9205 0.7347; 0.6699 0.0007 0.9746; 0.8328 0.2513 0.9748; 0.6664 0.1672 0.2290; 0.8266 0.4270 0.2239; 0.6566 0.9981 0.4643; 0.8327 0.2539 0.4647; 0.6668 0.1667 0.7097; 0.8357 0.4168 0.7153; 0.6670 0.5024 0.9546; 0.8312 0.7488 0.9566; 0.8276 0.9074 0.2301; 0.6629 0.5053 0.4835; 0.8301 0.7473 0.4822; 0.6653 0.6679 0.7180; 0.8338 0.9184 0.7094", "B": "0.3339 0.9991 0.4689; 0.6661 0.6676 0.2205", "N": "0.9968 0.9947 0.2275; 0.1685 0.2443 0.2244; 0.9983 0.1663 0.4658; 0.1689 0.4103 0.4670; 0.0016 0.9995 0.7118; 0.1679 0.2482 0.7152; 0.9984 0.1658 0.9733; 0.1662 0.4162 0.9724; 0.0018 0.5004 0.2237; 0.1680 0.7510 0.2237; 0.0032 0.6720 0.4619; 0.1928 0.9306 0.4678; 0.0016 0.5008 0.7160; 0.1672 0.7522 0.7155; 0.9984 0.6671 0.9776; 0.1616 0.9150 0.9721; 0.3392 0.9951 0.1876; 0.4999 0.2537 0.2243; 0.3347 0.1387 0.4675; 0.5001 0.4130 0.4651; 0.3324 0.0005 0.7530; 0.4981 0.2480 0.7151; 0.3343 0.1708 0.9732; 0.5020 0.4186 0.9743; 0.3331 0.5000 0.2215; 0.5266 0.7383 0.2215; 0.3349 0.6672 0.4628; 0.4734 0.9283 0.4679; 0.3331 0.5001 0.7186; 0.4935 0.7540 0.7187; 0.3344 0.6674 0.9772; 0.5064 0.9126 0.9707; 0.6650 0.9994 0.2266; 0.8312 0.2564 0.2225; 0.6670 0.1666 0.4679; 0.8315 0.4224 0.4649; 0.6656 0.9992 0.7122; 0.8338 0.2504 0.7170; 0.6670 0.1666 0.9708; 0.8322 0.4184 0.9742; 0.6653 0.5279 0.2220; 0.8072 0.7360 0.2216; 0.6607 0.6716 0.5018; 0.8320 0.9157 0.4657; 0.6657 0.4958 0.7162; 0.8384 0.7516 0.7173; 0.6676 0.6661 0.9364; 0.8328 0.9145 0.9739"}}, "run_times": ["one route's r²SCAN+rVV10 relaxations and elastic bands in our DFT code, with starts and steps from PET-MAD (96 atoms): 442 s on 8 vCPUs (AMD EPYC).", "a search for paths with PET-MAD, and its r²SCAN+rVV10 saddles in our DFT code, 2 runs (96 atoms): 2,036 to 4,758 s each on 16 vCPUs (AMD EPYC).", "r²SCAN+rVV10 single points in our DFT code, with a search for lower electronic states and Bader charges (96 atoms): 179 s on 16 vCPUs (AMD EPYC).", "the phases, bands and saddle relaxed again in r²SCAN, in our DFT code, with steps from PET-MAD (96 atoms): 406 s on 8 vCPUs (AMD EPYC).", "r²SCAN single points in our DFT code, with a search for lower electronic states (96 atoms): 40 s on 16 vCPUs (AMD EPYC).", "the phases, bands and saddle relaxed again in PBEsol, in our DFT code, with steps from PET-MAD (96 atoms): 331 s on 8 vCPUs (AMD EPYC).", "PBEsol single points in our DFT code, with a search for lower electronic states (96 atoms): 52 s on 16 vCPUs (Intel Xeon).", "the phases, bands and saddle relaxed again in LDA, in our DFT code, with steps from PET-MAD (96 atoms): 341 s on 8 vCPUs (AMD EPYC).", "LDA single points in our DFT code, with a search for lower electronic states (96 atoms): 26 s on 16 vCPUs (AMD EPYC).", "HSE06 single points in our DFT code, with a search for lower electronic states (96 atoms): 19 s on one H200.", "r²SCAN+rVV10 single points in our DFT code, with a search for lower electronic states and Berry phases (96 atoms): 73 s on 16 vCPUs (AMD EPYC).", "r²SCAN single points in our DFT code, with a search for lower electronic states and Berry phases (96 atoms): 69 s on 16 vCPUs (AMD EPYC).", "PBEsol single points in our DFT code, with a search for lower electronic states and Berry phases (96 atoms): 59 s on 16 vCPUs (AMD EPYC).", "LDA single points in our DFT code, with a search for lower electronic states and Berry phases (96 atoms): 58 s on 16 vCPUs (AMD EPYC)."]}